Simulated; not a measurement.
{"formula": "SrMgSnSe4", "space_group": "Fdd2", "property": "relaxed structure and ground state", "method": {"name": "PBEsol", "program": "dft", "in_general": "The crystal is relaxed with density functional theory in a plane-wave PAW code, using PBEsol, a GGA functional, with spin. DFT starts from a learned potential's guess (PET-MAD or PET-OMat) where that lies near the starting structure, and from the starting structure too where the guess goes far. A few collinear magnetic orders are tried wherever a moment survives, and the relaxation keeps the starting symmetry unless such an order lowers it. All this is at 0 K, for perfectly ordered crystals, without zero-point energy, spin–orbit coupling, a Hubbard U or long-range dispersion forces."}, "values": {"volume_Å3_per_atom": 28.07, "density_g_per_cm3": 4.62, "formation_energy_eV_per_atom": -1.089, "band_gap_eV": 1.79, "least_direct_gap_eV": 1.79, "magnetic_order": "none"}, "structure": {"cell": {"a": 21.585, "b": 21.843, "c": 13.335}, "sites": [["Sr", "8a", 0, 0, 0], ["Sr", "8a", 0, 0, 0.4954], ["Sr", "16b", 0.002, 0.2473, 0.9972], ["Mg", "16b", 0.0734, 0.3743, 0.2821], ["Mg", "16b", 0.1127, 0.3766, 0.7497], ["Sn", "16b", 0.0692, 0.1253, 0.2065], ["Sn", "16b", 0.115, 0.1246, 0.7472], ["Se", "16b", 0.0324, 0.1231, 0.8807], ["Se", "16b", 0.0334, 0.3757, 0.6097], ["Se", "16b", 0.0346, 0.3742, 0.1008], ["Se", "16b", 0.0365, 0.1269, 0.3885], ["Se", "16b", 0.1228, 0.2159, 0.6286], ["Se", "16b", 0.1234, 0.0355, 0.6241], ["Se", "16b", 0.124, 0.0336, 0.1287], ["Se", "16b", 0.1242, 0.2156, 0.125]], "relaxed_in": "PBEsol", "starting_structure": "a measured one from the Crystallography Open Database", "before_relaxation": {"space_group": "Fdd2", "cell": {"a": 21.76, "b": 21.858, "c": 13.406}, "sites": [["Sr", "8a", 0, 0, 0], ["Sr", "8a", 0, 0, 0.4958], ["Sr", "16b", 0.002, 0.2473, 0.9963], ["Mg", "16b", 0.0738, 0.3746, 0.2809], ["Mg", "16b", 0.1118, 0.3765, 0.7493], ["Sn", "16b", 0.0693, 0.1251, 0.2063], ["Sn", "16b", 0.1148, 0.1246, 0.7467], ["Se", "16b", 0.0317, 0.1232, 0.875], ["Se", "16b", 0.0323, 0.3758, 0.614], ["Se", "16b", 0.0377, 0.3743, 0.1014], ["Se", "16b", 0.0395, 0.1267, 0.3861], ["Se", "16b", 0.1225, 0.2146, 0.6289], ["Se", "16b", 0.1234, 0.037, 0.6249], ["Se", "16b", 0.1241, 0.0352, 0.1288], ["Se", "16b", 0.1236, 0.2144, 0.1262]]}}, "measured": ["Measured at an unlisted temperature: a = 21.760 Å, b = 21.858 Å and c = 13.406 Å (Assoud et al., Chemistry of Materials, 2004; COD 4000405). The relaxed volume is 1.4% smaller. In the measured cell, the relaxed fractional coordinates put every atom within 0.08 Å of its measured place."], "notes_on_the_results": {"notes": ["Relaxed SrMgSnSe₄: space group Fdd2, 56 atoms in the primitive cell, 28.07 Å³ per atom, 4.62 g/cm³", "Neighbours: Sr1, Sr2 and Sr3 have 8 Se at 3.17 to 3.31 Å. Mg1 and Mg2 have 4 Se at 2.53 to 2.64 Å [MgSe₄, with angles of 97 to 127°]. Sn1 and Sn2 have 4 Se at 2.52 to 2.57 Å [SnSe₄, with angles of 101 to 122°]. Se1, Se2, Se3, Se4, Se5, Se6, Se7 and Se8 have 1 Sn at 2.52 to 2.57 Å, 1 Mg at 2.53 to 2.64 Å and 2 Sr at 3.17 to 3.31 Å. The shortest Mg–Sn distance is 3.28 Å and Sr–Sn 4.00 Å.", "Formation energy: −1.089 eV per atom, from fcc Sr (space group Fm-3m), hcp Mg (space group P6_3/mmc), white Sn (space group I4_1/amd; PBEsol puts this form 26 meV per atom lower than grey Sn) and trigonal Se (space group P3_121).", "Magnetism: no moments survive from a start with parallel spins.", "Band gap (PBEsol): 1.79 eV, direct, at Γ."]}, "run_times": {"this_calculation": ["The learned potential PET-MAD, first guess at the structure, which DFT may not use (56 atoms): 12 s on 4 vCPUs (Intel Xeon).", "PBEsol single point, 2 runs (56 atoms): 42 s (9 k-points, spin-polarised) and 54 s (3×3×3 k-mesh) on 16 vCPUs.", "PBEsol relaxation (56 atoms, 9 k-points, 6 steps): 70 s on 16 vCPUs (Intel Xeon).", "PBEsol single point with band energies, 2 runs (56 atoms, 2×2×2 k-mesh): 39 s (bands at 12 k-points) and 1.9 min (bands at 4 k-points) on 16 vCPUs.", "Together these used 85 vCPU-minutes."]}}